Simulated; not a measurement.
{"formula": "Y4RhIn12", "space_group": "Im-3m", "property": "electric field gradients and quadrupole couplings", "method": {"name": "r²SCAN", "program": "dft", "known_error": "In our tests on 74 crystals, 83 quadrupole couplings of various elements lay typically 10% from the measured ones, and within 25% four times in five, though small ones can be far off."}, "notes": ["The gradients are for atoms at rest. Vzz is the tensor's principal value of largest size. A coupling is the size of eQVzz/h, for the isotope's tabulated quadrupole moment Q (Stone, IAEA, INDC(NDS)-0833, 2021). A site's number counts its element's sites in the structure's order.", "Spin–orbit coupling is left out, which can move the gradients at and beside In. In our tests it moved some heavy elements' by next to nothing, and Bi's in Bi₂Se₃ by over half."], "caution": "Some of these results are doubtful; see the notes after them.", "values": {"sites": {"Y": {"Vzz_1e21_V_per_m2": 3.4, "asymmetry": 0.0}, "Rh": {"Vzz_1e21_V_per_m2": 0.0}, "In1": {"Vzz_1e21_V_per_m2": 10.8, "asymmetry": 0.0, "Vzz_axis": "along ⟨100⟩", "isotope": "115In", "quadrupole_coupling_size_MHz": 201, "highest_NQR_line_MHz": 33.5}, "In2": {"Vzz_1e21_V_per_m2": -3.95, "asymmetry": 0.0, "Vzz_axis": "along ⟨100⟩ (towards a neighbouring Rh)", "isotope": "115In", "quadrupole_coupling_size_MHz": 73.8, "highest_NQR_line_MHz": 12.3}}}, "structure": {"cell": {"a": 9.333}, "sites": [["Y", "8c", 0.25, 0.25, 0.25], ["Rh", "2a", 0, 0, 0], ["In", "12d", 0.25, 0, 0.5], ["In", "12e", 0.2815, 0, 0]], "relaxed_in": "r²SCAN", "starting_structure": "a guess, made by putting other elements into a known structure and scaling its cell"}, "ground_state": {"method": "r²SCAN", "program": "dft", "energy_above_hull_meV_per_atom": 27, "magnetic_order": "none"}, "notes_on_the_results": {"notes": ["At In2, a coarser mesh of k-points changes the gradient by 7%.", "By Löwdin's projections, In1's p orbital along the axis of Vzz holds 0.58 electrons, and the two across it 0.75 each on average; In2's p orbital along the axis of Vzz holds 0.68 electrons, and the two across it 0.71 each on average. These counts move charge from anions to cations, so they compare only between sites with like neighbours, and to about 0.03 electron. In our tests an imbalance of under 0.2 electron followed the gradient poorly.", "At Y, a coarser mesh of k-points may change the gradient by up to a quarter, or by 0.04 × 10²¹ V/m² where it is small."]}, "run_times": {"this_property": ["r²SCAN single point with electric field gradients (17 atoms, 8×8×8 k-mesh): 8 s on 16 vCPUs (AMD EPYC).", "r²SCAN single point with electric field gradients (17 atoms, 6×6×6 k-mesh): 11 s on 4 vCPUs (AMD EPYC).", "r²SCAN single point (17 atoms, 500 k-points): 18 s on 16 vCPUs (AMD EPYC).", "Together these used 7.7 vCPU-minutes."]}}